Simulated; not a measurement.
{"formula": "Ta4Al5", "space_group": "I4/mmm", "property": "relaxed structure and formation energy", "method": {"name": "r²SCAN", "program": "dft", "known_error": "On alloys and other crystals with few anions or none in our tests, it missed measured formation enthalpies by 0.05 eV per atom and volumes by 1.5% on average. Its competing phases and elements may have used one too. Put on one zero, their energies agreed within 0.13 meV per atom in nine of ten, but about one magnetic run in fifty ended in another state."}, "notes": ["A learned potential took the relaxation's first steps, and DFT finished it. No distortion of lower symmetry was looked for, except any that an order of spins or orbitals brings, so the crystal may be unstable against one.", "The values with spin–orbit coupling rest on a further run, with no atom moved. All the others leave it out.", "The hull is built from a list of measured and predicted phases of these elements, in the same method. Most of those were relaxed by a learned potential and then loosely by DFT, which in a few left the potential's cell as it was.", "In our tests the cohesive energies of 22 transition metals missed by 0.4 eV per atom on average, and a compound carries its elements' errors in proportion.", "The states at the Fermi level are averaged over about 0.1 eV.", "A label such as Al1 counts that element's sites, in the structure's order.", "The formation energy is relative to bcc Ta and fcc Al.", "Our list of phases has no other structure of this formula, so none was compared."], "values": {"formation_energy_eV_per_atom": -0.282, "energy_above_hull_meV_per_atom": 56, "cohesive_energy_eV_per_atom": 5.81, "band_gap_eV": 0.0, "states_at_fermi_level_per_eV_per_atom": 0.34, "unenhanced_sommerfeld_coefficient_mJ_per_K2_per_mol_of_atoms": 0.8, "density_g_per_cm3": 9.71, "volume_Å3_per_atom": 16.32, "magnetic_order": "none", "formation_energy_with_spin_orbit_eV_per_atom": -0.286, "band_gap_with_spin_orbit_eV": 0.0, "states_at_fermi_level_with_spin_orbit_per_eV_per_atom": 0.34, "dimensions_of_bonding": 3, "is_polar": false, "nearest_neighbours_Å": {"Al–Al": 2.74, "Ta–Al": 2.75}, "neighbours": {"Ta": "7 Al (4 at 2.75, 1 at 2.82 and 2 at 2.91 Å) and 5 Ta (4 at 2.94 and 1 at 3.18 Å) [cuboctahedron]", "Al1": "4 Ta at 2.82 Å and 8 Al at 2.84 Å [cuboctahedron]", "Al2": "6 Al (2 at 2.74, 2 at 2.84 and 2 at 3.01 Å) and 6 Ta (4 at 2.75 and 2 at 2.91 Å) [cuboctahedron]"}, "lowest_mixture_of_other_formulas": [{"formula": "TaAl3", "space_group": "I4/mmm", "share_of_atoms": 0.533, "formation_energy_eV_per_atom": -0.369, "structure_is_from": "the Materials Project"}, {"formula": "Ta2Al", "space_group": "P4_2/mnm", "share_of_atoms": 0.467, "formation_energy_eV_per_atom": -0.302, "structure_is_from": "the Materials Project"}], "energy_above_that_mixture_meV_per_atom": 56}, "structure": {"cell": {"a": 8.819, "c": 3.778}, "sites": [["Ta", "8i", 0.3196, 0, 0], ["Al", "2a", 0, 0, 0], ["Al", "8h", 0.3295, 0.3295, 0]], "relaxed_in": "r²SCAN", "before_relaxation": {"source": "a calculated one from the Alexandria database", "space_group": "I4/mmm", "cell": {"a": 8.872, "c": 3.793}, "sites": [["Ta", "8i", 0.3208, 0, 0], ["Al", "2a", 0, 0, 0], ["Al", "8h", 0.3296, 0.3296, 0]]}}, "notes_on_the_results": {"notes": ["The relaxed crystal is itself among the listed phases, one from Alexandria.", "No lower state came from starting with parallel spins."]}, "run_times": {"relaxation_and_ground_state": ["The learned potential PET-MAD, first guess at the structure, which DFT may not use (9 atoms): 15 s on 4 vCPUs (AMD EPYC).", "r²SCAN single point, 5 runs (9 atoms): from 7 s (320 k-points, light settings) to 10 s (320 k-points, spin-polarised, light settings) on 4 vCPUs (AMD EPYC), summing to 43 s.", "r²SCAN relaxation (9 atoms, 320 k-points, 6 steps): 6 s on 16 vCPUs (AMD EPYC).", "r²SCAN single point with band energies (9 atoms, 375 k-points, bands at 150 k-points): 9 s on 16 vCPUs (Intel Xeon).", "r²SCAN single point with density of states (9 atoms, 192 k-points, 1,536-point k-mesh for the density of states): 11 s on 4 vCPUs (AMD EPYC).", "r²SCAN+SOC single point with density of states (9 atoms, 192 k-points, 1,536-point k-mesh for the density of states): 15 s on 16 vCPUs (AMD EPYC).", "Together these used 13 vCPU-minutes."]}}